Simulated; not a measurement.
{"formula": "K3ScTa2O8", "space_group": "P-3m1", "property": "relaxed structure and formation energy", "method": {"name": "r²SCAN", "program": "dft", "known_error": "On oxides and halides in our tests, it missed measured formation enthalpies by 0.07 eV per atom and volumes by 1% on average. Its competing phases and elements may have used any of our builds. Put on one zero, their energies agreed within 0.13 meV per atom in nine of ten, but about one magnetic run in fifty ended in another state."}, "notes": ["A learned potential took the relaxation's first steps, and DFT finished it. No distortion of lower symmetry was looked for, except any that an order of spins or orbitals brings, so the crystal may be unstable against one.", "The values with spin–orbit coupling rest on a further run, with no atom moved. All the others leave it out.", "The hull is built from a list of measured and predicted phases of these elements, in the same method. Most of those were relaxed by a learned potential and then loosely by DFT, which in a few left the potential's cell as it was.", "In our tests the cohesive energies of 22 transition metals missed by 0.4 eV per atom on average, and a compound carries its elements' errors in proportion.", "A label such as K1 counts that element's sites, in the structure's order.", "The formation energy is relative to bcc K, hcp Sc (ferromagnetic in r²SCAN, unlike the real metal; the moments lower that metal by about 40 meV per Sc atom), bcc Ta and O₂ molecules.", "Our list of phases has no other structure of this formula, so none was compared.", "In a wide-gap oxide of Ti, V, Nb, Ta, Mo or W, the gap in r²SCAN is typically 0 to 15% below the measured edge of absorption, by our tests."], "structure": {"cell": {"a": 5.931, "c": 7.513}, "sites": [["K", "1a", 0, 0, 0], ["K", "2d", "1/3", "2/3", 0.3329], ["Sc", "1b", 0, 0, 0.5], ["Ta", "2d", "1/3", "2/3", 0.7629], ["O", "2d", "1/3", "2/3", 1.0028], ["O", "6i", 0.165, 0.835, 0.6689]], "relaxed_in": "r²SCAN", "before_relaxation": {"source": "a calculated one from the Alexandria database", "space_group": "P-3m1", "cell": {"a": 6.02, "c": 7.653}, "sites": [["K", "1a", 0, 0, 0], ["K", "2d", "1/3", "2/3", 0.3227], ["Sc", "1b", 0, 0, 0.5], ["Ta", "2d", "1/3", "2/3", 0.7561], ["O", "2d", "1/3", "2/3", 0.9939], ["O", "6i", 0.1649, 0.8351, 0.6661]]}}, "values": {"formation_energy_eV_per_atom": -2.883, "energy_above_hull_meV_per_atom": 77, "cohesive_energy_eV_per_atom": 6.11, "band_gap_eV": 4.66, "gap_is_direct": false, "least_direct_gap_eV": 4.75, "density_g_per_cm3": 4.73, "volume_Å3_per_atom": 16.35, "magnetic_order": "none", "formation_energy_with_spin_orbit_eV_per_atom": -2.882, "band_gap_with_spin_orbit_eV": 4.6, "least_direct_gap_with_spin_orbit_eV": 4.67, "dimensions_of_bonding": 3, "is_polar": false, "nearest_neighbours_Å": {"Ta–O": 1.8, "Sc–O": 2.12, "K–O": 2.48}, "neighbours": {"K1": "12 O (6 at 3.01 and 6 at 3.42 Å)", "K2": "10 O (1 at 2.48, 6 at 2.97 and 3 at 3.06 Å)", "Sc": "6 O at 2.12 Å [ScO₆ octahedron]", "Ta": "4 O (1 at 1.80 and 3 at 1.87 Å) [TaO₄ tetrahedron]", "O1": "1 Ta at 1.80 Å and 4 K (1 at 2.48 and 3 at 3.42 Å)", "O2": "1 Ta at 1.87 Å, 1 Sc at 2.12 Å (Ta–O–Sc 165°) and 4 K (2 at 2.97, 1 at 3.01 and 1 at 3.06 Å)"}, "shortest_distances_of_other_pairs_Å": {"K–Ta": 3.23, "K–Sc": 3.65, "Sc–Ta": 3.95}, "lowest_mixture_of_other_formulas": [{"formula": "KTaO3", "space_group": "Pm-3m", "share_of_atoms": 0.536, "formation_energy_eV_per_atom": -2.928, "structure_is_from": "the Materials Project"}, {"formula": "K3TaO4", "space_group": "P-1", "share_of_atoms": 0.286, "formation_energy_eV_per_atom": -2.459, "structure_is_by_analogy": true}, {"formula": "Sc2O3", "space_group": "Ia-3", "share_of_atoms": 0.179, "formation_energy_eV_per_atom": -3.857, "structure_is_from": "the Materials Project"}], "energy_above_that_mixture_meV_per_atom": 77}, "notes_on_the_results": {"notes": ["Through its 6 O, Sc shares corners with 6 Ta. Through its 4 O, Ta shares corners with 3 Sc. That count leaves out K.", "No moments survive from a start with parallel spins.", "The band gap is indirect, from M to Γ. The least direct gap lies at Γ."]}, "run_times": {"relaxation_and_ground_state": ["The learned potential PET-MAD, first guess at the structure, which DFT may not use (14 atoms): 10 s on 4 vCPUs (AMD EPYC).", "r²SCAN single point, 3 runs (14 atoms): from 7 s (36 k-points) to 16 s (240 k-points) on 4 vCPUs (Intel Xeon), summing to 37 s.", "r²SCAN relaxation (14 atoms, 48 k-points, 5 steps): 13 s on 4 vCPUs (Intel Xeon).", "r²SCAN single point with band energies, 2 runs (14 atoms, 48 k-points): 9 s (bands at 9 k-points) and 14 s (bands at 38 k-points) on 4 vCPUs (Intel Xeon).", "r²SCAN+SOC single point with band energies (14 atoms, 36 k-points, bands at 10 k-points): 8 s on 16 vCPUs (Intel Xeon).", "Together these used 7.7 vCPU-minutes."]}}